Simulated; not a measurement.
{"film": "amorphous In–Ga oxide (In:Ga = 1:1)", "defect": "an oxygen vacancy", "method": "Plane-wave PAW DFT in VASP 6.6.1, with the potentials In_d, Ga_d_GW, Zn, O and H, at 450 eV, in a periodic amorphous cell of about 72 metal atoms, made self-consistent at the one k-point (¼, ¼, ¼). Each run begins with a rough one in PBEsol, which in a charged cell gives a BRMIX warning, as it starts from neutral atoms. Every run is a single point at a structure that r²SCAN relaxed in our DFT code, in a cell that a learned potential had quenched. A defect's structure is a minimum from a search about one site. It needn't be the lowest there, nor its charge the stable one. The cell has one defect for about 100 O, and a uniform background cancels any charge. Its O are matched to the perfect film's by the least movement, which also names any vacant site, and a distance from the defect is from the nearest of that site and its H. The O K edge is the absorption of X-rays by one O's 1s electron, in the dipole approximation, as the mean of three polarisations. The cell is made self-consistent, without spin, with a whole 1s electron or half of one taken from that O and from the cell, in the meta-GGA r²SCAN or LAK. With that density held, the empty levels are found at four special k-points. A line's energy is its level, plus the cost in total energy of the whole hole in the same functional, plus one constant for each method, which puts crystalline ZnO's highest peak at 537.6 eV, the median of seven published spectra, which span 1.1 eV. Lines are Gaussians, 1 eV wide at half height, and there are no vibrations or excitations of a second electron. Everything is for 528 to 548 eV. The edge is where the cross-section first reaches 0.25 Mb, the mean energy is weighted by it, and a peak is a maximum that stands out by 3% of the highest. An initial-state shift is the depth of r²SCAN's 1s level with no hole, less the mean in the perfect cell. For that, the levels of the half of the atoms that lie furthest from the defect are aligned with the perfect cell's. The O is the hydroxyl's, or at a vacancy the one within 4 Å whose level the vacancy changes most, up or down. It's compared with the O at the same site of the perfect film. A film's spectrum would be the mean over all its O. The initial-state shifts aren't corrected for the charged defect's periodic images or background. In, Ga and Zn count as bonded to O within 2.65, 2.35 and 2.5 Å, and to H within 2.45, 2.2 and 2.25, and H to O within 1.3.", "film's_making": "The film is modelled by 8 cubic, periodic and stoichiometric cells of 180 atoms, with no surface and no hydrogen of their own. A learned potential cooled each from a melt, at 10 K/ps from 1,900 to 700 K, at no pressure. r²SCAN relaxed the cells to zero pressure, though a cube keeps a shear stress of about 1 GPa, and aged them: it put a vacancy (neutral, and +2) or a proton at each O, or a hydride beside each metal atom, relaxed, undid that and relaxed again, and kept any form that was over 0.04 eV lower with no O–O or metal–metal bond. A wider search can still find lower ones. A sputtered or ALD film isn't made so, and its structure may differ.", "known_errors": "At three sites in r²SCAN with a whole hole, a 3×3×3 mesh in place of the four k-points changed the cross-section by 1% on average, and moved the edge and peaks by at most 0.1 eV, though a faint peak can come or go. No larger cell was tried, and no second code has repeated a spectrum.", "lab_check": "Six measured peaks of crystalline β-Ga₂O₃, In₂O₃ and Mg(OH)₂ were compared with our nearest ones. On the scale that we had fixed beforehand, from the highest peaks of ZnO and MgO, r²SCAN's with a whole hole were 1.0 eV off on average, or 30% of the peaks' spacing, which misses our bar of 15%. That matched different peaks of MgO, so after seeing the spectra we set the scale here on ZnO alone. On it the miss is 0.5 eV (15%) with a whole hole in either functional, which is no fresh test. Half a hole does as well on the oxides, but gives no separate first peak in the hydroxide. The heights weren't checked, and we found no measured spectrum of a film like these or of a defect.", "series": "O K edges: oxygen vacancies in amorphous In–Ga oxide (In:Ga = 1:1)", "cell": {"name": "cell 3, site 149", "atoms_with_no_defect": "In36 Ga36 O108", "side_Å": 13.2, "film's_density_g/cm³": 6.02}, "charge": "+2", "metals_about_the_vacant_site_in_the_perfect_film": "InGa3", "atoms_within_4_Å_of_the_defect_or_described_below,_by_their_numbers_in_this_cell,_xyz_in_Å": "the vacant site: 0.00 0.00 0.00; O 157: -0.30 1.44 0.70; In 19: 0.31 1.45 -1.40; Ga 53: -0.24 -2.01 -1.12; O 143: -0.04 -0.59 -2.25; Ga 68: 1.26 -1.17 1.78; O 82: 1.04 -2.31 0.20; Ga 48: -2.07 1.46 0.30; O 107: -1.86 1.31 -1.51; O 113: -0.45 -1.72 2.17; Ga 69: 1.16 2.14 1.57; O 121: 1.28 0.59 2.62; O 120: -1.85 -2.40 -0.35; O 103: 1.97 2.33 -0.16; O 160: 2.94 -0.57 0.82; O 106: -2.92 0.04 1.07; In 31: -1.88 -0.46 2.94; In 29: -1.92 0.29 -3.31; O 122: 1.72 1.89 -2.88; In 0: -1.16 -3.59 1.24", "about_this_form": ["A wider search in r²SCAN has since found a lower form at this site and charge."], "O": "atom 157", "is": "the most changed O within 4 Å", "neighbours_(and_how_many_O_each_metal_has)": "Ga at 1.81 Å (4 O), Ga at 1.83 Å (4 O), In at 2.19 Å (6 O)", "from_the_defect_Å": 1.63, "in_the_perfect_film": "Ga at 1.83 Å (4 O), Ga at 1.83 Å (4 O), In at 2.27 Å (6 O)", "moved_from_there_Å": 1.23, "initial-state_shift_in_r²SCAN_eV": 0.33, "of_which_the_change_from_the_perfect_film_eV": 0.47, "absorption_in_the_perfect_film": {"cross-section_in_Mb_at_every_0.5_eV_from_528_eV": {"r²SCAN, whole hole": "0.00 0.00 0.00 0.00 0.00 0.01 0.03 0.10 0.22 0.34 0.48 0.71 0.96 1.03 0.96 0.89 0.76 0.69 0.77 0.78 0.67 0.61 0.64 0.75 0.85 0.76 0.61 0.54 0.46 0.40 0.36 0.35 0.36 0.37 0.37 0.35 0.32 0.28 0.25 0.26 0.30", "r²SCAN, half a hole": "0.00 0.00 0.00 0.00 0.01 0.03 0.07 0.15 0.22 0.28 0.37 0.56 0.74 0.86 1.00 1.03 0.87 0.87 0.94 0.87 0.78 0.77 0.79 0.92 1.03 0.96 0.85 0.74 0.62 0.53 0.46 0.43 0.45 0.47 0.47 0.42 0.36 0.30 0.28 0.31 0.35", "LAK, whole hole": "0.00 0.00 0.00 0.00 0.00 0.01 0.04 0.11 0.22 0.33 0.45 0.69 0.95 1.01 0.94 0.86 0.75 0.69 0.77 0.76 0.63 0.57 0.61 0.71 0.81 0.73 0.60 0.52 0.46 0.39 0.36 0.35 0.36 0.37 0.36 0.34 0.30 0.27 0.24 0.25 0.29"}, "peaks_in_eV_(and_Mb)": {"r²SCAN, whole hole": "534.4 (1.03), 537.3 (0.79), 540.0 (0.85)", "r²SCAN, half a hole": "535.3 (1.05), 537.0 (0.94), 540.0 (1.04), 544.7 (0.47)", "LAK, whole hole": "534.4 (1.01), 537.2 (0.79), 540.0 (0.81)"}, "edge_eV": {"r²SCAN, whole hole": 532.11, "r²SCAN, half a hole": 532.26, "LAK, whole hole": 532.12}, "mean_energy_eV": {"r²SCAN, whole hole": 538.64, "r²SCAN, half a hole": 539.03, "LAK, whole hole": 538.63}}, "absorption_with_the_defect": {"cross-section_in_Mb_at_every_0.5_eV_from_528_eV": {"r²SCAN, whole hole": "0.00 0.00 0.00 0.00 0.00 0.00 0.01 0.05 0.16 0.36 0.58 0.86 0.94 0.84 0.90 0.85 0.75 0.79 0.82 0.79 0.67 0.57 0.51 0.45 0.42 0.43 0.50 0.56 0.49 0.42 0.42 0.48 0.52 0.49 0.47 0.50 0.50 0.48 0.51 0.53 0.50", "r²SCAN, half a hole": "0.00 0.00 0.00 0.00 0.00 0.01 0.04 0.11 0.21 0.32 0.45 0.71 0.93 0.91 0.86 0.83 0.89 0.97 0.99 0.90 0.82 0.76 0.64 0.55 0.50 0.52 0.61 0.61 0.55 0.49 0.50 0.58 0.58 0.56 0.60 0.60 0.55 0.55 0.62 0.62 0.55", "LAK, whole hole": "0.00 0.00 0.00 0.00 0.00 0.00 0.01 0.05 0.19 0.40 0.63 0.90 0.90 0.78 0.87 0.81 0.72 0.76 0.79 0.75 0.63 0.54 0.49 0.43 0.41 0.42 0.47 0.53 0.46 0.40 0.41 0.46 0.51 0.48 0.46 0.49 0.49 0.48 0.51 0.53 0.49"}, "peaks_in_eV_(and_Mb)": {"r²SCAN, whole hole": "533.8 (0.96), 535.1 (0.90), 537.1 (0.82), 541.4 (0.56), 544.0 (0.52), 547.5 (0.53)", "r²SCAN, half a hole": "534.1 (0.94), 536.9 (1.00), 541.2 (0.63), 543.7 (0.60), 545.3 (0.61), 547.2 (0.63)", "LAK, whole hole": "533.7 (0.95), 535.1 (0.87), 537.0 (0.79), 541.4 (0.53), 544.0 (0.51), 547.4 (0.53)"}, "edge_eV": {"r²SCAN, whole hole": 532.24, "r²SCAN, half a hole": 532.18, "LAK, whole hole": 532.16}, "mean_energy_eV": {"r²SCAN, whole hole": 539.25, "r²SCAN, half a hole": 539.51, "LAK, whole hole": 539.22}}, "change_from_the_perfect_film_eV": {"edge": {"r²SCAN, whole hole": 0.13, "r²SCAN, half a hole": -0.08, "LAK, whole hole": 0.04}, "mean energy": {"r²SCAN, whole hole": 0.61, "r²SCAN, half a hole": 0.48, "LAK, whole hole": 0.59}}, "run_times": ["r²SCAN ground state, with core levels and field gradients, in VASP, 2 runs (179 to 180 atoms): 501 to 829 s each on 16 vCPUs (AMD EPYC, Intel Xeon).", "r²SCAN single point with a core hole, and its absorption at that density, in VASP, 2 runs (179 to 180 atoms): 2,494 to 2,532 s each on 16 vCPUs (AMD EPYC).", "r²SCAN single point with half a core hole, and its absorption at that density, in VASP, 2 runs (179 to 180 atoms): 1,953 to 2,361 s each on 16 vCPUs (Intel Xeon).", "LAK single point with a core hole, and its absorption at that density, in VASP, 2 runs (179 to 180 atoms): 1,653 to 2,226 s each on 16 vCPUs (Intel Xeon).", "LAK ground state, with core levels and field gradients, in VASP, 2 runs (179 to 180 atoms): 693 to 1,301 s each on 16 vCPUs (AMD EPYC, Intel Xeon)."]}